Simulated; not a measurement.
{"formula": "Na2GeSiS4", "space_group": "Pmn2_1", "property": "electric field gradients and quadrupole couplings", "method": {"name": "r²SCAN", "program": "dft", "known_error": "In our tests on 74 crystals, 83 quadrupole couplings of various elements lay typically 10% from the measured ones, and within 25% four times in five, though small ones can be far off."}, "notes": ["The gradients are for atoms at rest. Vzz is the tensor's principal value of largest size. A coupling is the size of eQVzz/h, for the isotope's tabulated quadrupole moment Q (Stone, IAEA, INDC(NDS)-0833, 2021). A site's number counts its element's sites in the structure's order.", "The remaining notes are on the crystal's structure and ground state.", "The gap in r²SCAN is typically 20 to 30% too narrow, by our tests."], "caution": "Some of these results are doubtful; see the notes after them.", "structure": {"cell": {"a": 9.128, "b": 7.176, "c": 5.817}, "sites": [["Na", "4b", 0.2424, 0.1728, 0], ["Ge", "2a", 0, 0.7005, 0.0264], ["Si", "2a", 0, 0.3549, 0.5563], ["S", "2a", 0, 0.3899, 0.9265], ["S", "2a", 0, 0.6383, 0.4291], ["S", "4b", 0.1951, 0.2099, 0.4797]], "relaxed_in": "r²SCAN", "starting_structure": "a calculated one from the Alexandria database"}, "values": {"sites": {"Na": {"Vzz_1e21_V_per_m2": 0.48, "asymmetry": 0.76, "Vzz_axis": "at 71° to its shortest bond (to S)", "isotope": "23Na", "quadrupole_coupling_size_MHz": 1.21, "highest_NQR_line_MHz": 0.662}, "Ge": {"Vzz_1e21_V_per_m2": -14.5, "asymmetry": 0.9, "isotope": "73Ge", "quadrupole_coupling_size_MHz": 68.7, "highest_NQR_line_MHz": 10.7}, "Si": {"Vzz_1e21_V_per_m2": 2.03, "asymmetry": 0.71}, "S1": {"Vzz_1e21_V_per_m2": -11.9, "asymmetry": 0.8, "isotope": "33S", "quadrupole_coupling_size_MHz": 20.0, "highest_NQR_line_MHz": 11.0}, "S2": {"Vzz_1e21_V_per_m2": 11.9, "asymmetry": 0.9, "isotope": "33S", "quadrupole_coupling_size_MHz": 19.9, "highest_NQR_line_MHz": 11.2}, "S3": {"Vzz_1e21_V_per_m2": 12.2, "asymmetry": 0.21, "isotope": "33S", "quadrupole_coupling_size_MHz": 20.5, "highest_NQR_line_MHz": 10.3}}}, "ground_state": {"method": "r²SCAN", "program": "dft", "energy_above_hull_meV_per_atom": 64, "magnetic_order": "none"}, "notes_on_the_results": {"notes": ["Where the asymmetry is near 1, Vzz's sign and axis say little."]}, "run_times": {"this_property": ["r²SCAN single point with electric field gradients (16 atoms, 96 k-points): 40 s on 4 vCPUs (Intel Xeon)."]}}